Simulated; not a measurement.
{"compound": "SbBr3", "formula": "Br3Sb", "g_per_mol": 361.5, "smiles": "[Br][Sb]([Br])[Br]", "crystal": "The start is a measured structure (Cushen and Hulme, 1962, Journal of the Chemical Society 1962 2218; COD 1534382). As it's used here, it's in Pnma and is made of molecules, with 4 Br3Sb in a primitive cell.", "method": "Plane-wave PAW DFT in VASP 6.6.1, at 520 eV, without spin–orbit coupling. rev-vdW-DF2 relaxed the crystal, with its cell and in its starting symmetry unless a mode at Γ proved clearly unstable, and the free molecule. r²SCAN-D4, r²SCAN+rVV10 and, in all but the dearest crystals, PBE0-D4 are single points on those structures. The compound is taken to stay this crystal and to evaporate whole: melting, other crystal forms, the loss of a ligand and decomposition weren't calculated, so a value doesn't show that it can be sublimed. Each molecule is in a cube that keeps it over 9 Å from its images, with a dipole correction. The crystal's k-mesh is 3×2×2 for its energies, in a primitive cell of 6.7×8.1×9.6 Å. PBE0's exact exchange is cut off at 7 Å in both phases. No larger or smaller molecule was tried in the vapour. Every method shares rev-vdW-DF2's harmonic vibrations. The crystal has no thermal expansion or disorder, which overstates the entropy of sublimation and the pressure. The gas is ideal, with one conformer and any mirror image. Above its melting point the real pressure is the liquid's, which is lower. The vibrations come from finite differences, of 0.015 Å in the gas and 0.015 Å in the crystal, in a cell of 128 atoms at one k-point, with Phonopy and no dipole–dipole correction. Imaginary modes count as real, and none as under 8 cm⁻¹.", "known_errors": ["In a check against measurements, rev-vdW-DF2 met our marks for enthalpies and temperatures, but missed our mark for changes between like compounds. They're mostly halides, carbonyls, cyclopentadienyls and β-diketonates, with no amide or alkoxide. Some vibrations, single points and gases' shapes were redone after its first scores.", "On 69 measured crystals the enthalpy's mean error was 13% in rev-vdW-DF2, 13% in r²SCAN-D4, 19% in r²SCAN+rVV10 and 11% in PBE0-D4, with biases of +8%, +3%, +17% and +3%. Part of that is the measurements', as two of one compound differ by 13% on average, in the 39 that have several. In rev-vdW-DF2 the change between 92 like pairs was off by 14 kJ/mol (81% of its mean size), with the right sign in 40 of the 53 changes of 10 kJ/mol or more.", "On 29, the kelvins at which a measured pressure is reached were off by 8%, 12%, 8% and 12%, in that order of methods, and the pressures by a mean 1.0, 1.6, 1.0 and 1.7 powers of ten. For the 16 metal-organics, hypothetical packings included, log10 of the calculated pressure over the measured one averaged +1.2, +1.9, +0.1 and +2.4, and 9 M(acac)3's entropies of sublimation were 12 to 20% too high, which r²SCAN+rVV10's high enthalpies offset.", "Hypothetical packings were off by 24% in 25 enthalpies and 15% in 6 temperatures, in rev-vdW-DF2. The worst temperature, ZrBr4's, was off by -44%.", "A second DFT program, our DFT code, repeated 44 early crystals' static energies on the same structures. It differed by a mean 1.5% in r²SCAN+rVV10, but was always lower in rev-vdW-DF2: by 4 to 7% for compounds with carbon, and by up to 18% for halides.", "In small crystals, 680 eV (six tested) or finer grids (five) moved the static energies by 0.6% at most. Another 3 Å on the least vacuum and the mesh's least repeat (eleven) moved them by up to 0.3%, or 2% in SbI3. A larger cell for the vibrations moved six crystals' entropies by up to 1.6%, and their lowest optical modes by up to 7%, but in 39 whose first cell had forces of over 0.04 eV/Å it moved the entropy by up to 6%, and in 17 of those a low mode by 10 to 58%. ", "For a random 30 early molecules of over 35 atoms, a longer search of the gas's shapes, from another seed, gained at most 0.6 kJ/mol (0.3% of the static energy). "], "spin": {"net_unpaired_electrons": "0", "about": "No other spin of the crystal's own molecule was calculated."}, "sublimation": [{"change": "SbBr3, crystal → SbBr3, gas", "static_energy_kJ_per_mol": {"rev-vdW-DF2": 89.0, "r²SCAN-D4": 72.0, "r²SCAN+rVV10": 83.0, "PBE0-D4": 88.9, "range": "17.0 kJ/mol, 20% of their mean size"}, "enthalpy_at_298_K_kJ_per_mol": {"rev-vdW-DF2": 84.1, "r²SCAN-D4": 67.2, "r²SCAN+rVV10": 78.1, "PBE0-D4": 84.1, "range": "16.9 kJ/mol, 22% of their mean size"}, "entropy_at_298_K_and_1_bar_J_per_mol_K": 178, "zero_point_change_kJ_per_mol": -1.3}], "vapour_pressure_over_the_crystal": {"°C": [25, 50, 100, 150], "log10_Pa": {"rev-vdW-DF2": [-0.4, 0.7, 2.5, 3.9], "r²SCAN-D4": [2.5, 3.4, 4.9, 6.0], "r²SCAN+rVV10": [0.6, 1.7, 3.3, 4.6], "PBE0-D4": [-0.4, 0.7, 2.5, 3.9], "range": [2.9, 2.7, 2.4, 2.1]}, "K_at_which_it_is_133_Pa_(1_Torr)": {"rev-vdW-DF2": 361, "r²SCAN-D4": 288, "r²SCAN+rVV10": 335, "PBE0-D4": 361, "range": "73 K, 22% of their mean size"}}, "parts_of_the_first_static_energy_kJ_per_mol": {"parting_the_rigid_molecules_in_rev-vdW-DF2": 105.0, "their_relaxing_in_the_gas_in_rev-vdW-DF2": -16.0, "the_D4_term_of_r²SCAN-D4": 36.3, "the_D4_term_of_PBE0-D4": 87.7}, "in_rev-vdW-DF2": {"mean_bonds_Å": {"measured": {"Sb–Br": 2.502}, "relaxed_crystal": {"Sb–Br": 2.596}, "gas": {"Sb–Br": 2.528}}, "crystal": {"density_g_per_cm3": 4.606, "short_contacts_between_molecules_Å": {"Sb···Br": 3.41, "Br···Br": 3.62}, "lowest_optical_modes_at_Γ_cm-1": "29 33 34 35 36 38 42 42 44 47 48 48", "space_group": "Pnma", "hall_symbol": "-P 2ac 2n", "cell_Å_and_degrees": [8.122, 9.554, 6.718, 90.0, 90.0, 90.0], "fractional_sites": "Sb 0.9754 0.7500 0.0156; Br 0.0632 0.7500 0.6480; Br 0.1844 0.5618 0.1393"}, "gas": {"SbBr3": {"search": "The learned potential OrbMol-v2 relaxed 8 shaken starts, with any groups turned, and no other isomer tried. DFT relaxed the shape that it has in the crystal's start, and the potential's lowest. They ended within 0.3 kJ/mol.", "dipole_D": 2.16, "symmetry_within_0.3_Å": {"symmetry_number": 3}, "lowest_modes_cm-1": "70 70 91 236 236 244", "structure_Å": "Sb 0.580 0.494 0.268; Br 0.676 -1.952 0.901; Br 0.259 0.234 -2.226; Br -1.818 0.965 0.917"}}}, "run_times": ["r²SCAN single point on a molecule, to choose its spin, in VASP (4 atoms): 31 s on 16 vCPUs (AMD EPYC).", "rev-vdW-DF2 relaxation of a crystal and its cell in VASP (16 atoms): 132 s on 16 vCPUs (AMD EPYC).", "rev-vdW-DF2 force constants of a crystal by finite differences in VASP (128 atoms): 7,110 s on 16 vCPUs (Intel Xeon).", "phonons and free energies from the force constants, in Phonopy (16 atoms): 3 s on 4 vCPUs (Intel Xeon).", "single points on a crystal, up to r²SCAN+rVV10, in VASP (16 atoms): 53 s on 16 vCPUs (AMD EPYC).", "single points on a crystal, up to PBE0, in VASP (16 atoms): 227 s on 16 vCPUs (AMD EPYC).", "rev-vdW-DF2 single point on a molecule in its crystal's shape, in VASP (4 atoms): 77 s on 16 vCPUs (Intel Xeon).", "a search of a molecule's shapes, with the learned potential OrbMol-v2 (4 atoms): 13 s on 8 vCPUs (AMD EPYC).", "rev-vdW-DF2 relaxation of a molecule in VASP, 2 runs (4 atoms): 133 s each on 16 vCPUs (AMD EPYC).", "rev-vdW-DF2 force constants of a molecule by finite differences in VASP (4 atoms): 364 s on 16 vCPUs (AMD EPYC).", "single points on a molecule, up to r²SCAN+rVV10, in VASP (4 atoms): 138 s on 16 vCPUs (Intel Xeon).", "single points on a molecule, up to PBE0, in VASP (4 atoms): 69 s on 16 vCPUs (AMD EPYC)."]}